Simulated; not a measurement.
{"formula": "C6H3N3O2S", "space_group": "P2_1/c", "property": "orbital make-up of the electronic states", "method": {"name": "r²SCAN+rVV10, with Löwdin's projections of the states", "program": "our DFT code", "known_error": "In our tests on 61 crystals, our DFT code and VASP agreed within 0.05 eV on a centre and 1 point on a share nine times in ten, but another choice of orbitals often changes a share by 10 to 60% of itself, and typically moves a centre by 0.1 eV, or by 0.3 for an early metal's d and 0.7 for a metal's p."}, "notes": ["Our DFT code projects the states on free atoms' orbitals, made orthogonal by Löwdin's method, and our own script averages over energy, so counts and shares are approximate.", "A shell's centre is the mean energy of the middle 80% of its filled states, over all its element's atoms, and its marks are the means around their 10% and 90% points. Its count includes its share of the bonds, so a formally empty shell has one too.", "What a shell has below the lowest energy that is counted, as in the 2s bands of N, O and F, is left out, so its count can be short.", "Energies are from the valence-band top, and states are counted down to −12 eV. A shell may have gaps between its marks, so its centre is a mean and needn't be a level. Weight in a distant band can pull a mark far out, and the centre too.", "The shares of the highest filled and the lowest empty state are means over any states that are degenerate with them. Those within 0.3 eV can differ, since a flatter band nearby can outweigh that state.", "The rest of the states lies in shells that aren't named, such as most elements' outer s, or in no orbital, as between the atoms.", "The remaining notes are on the crystal's structure and ground state.", "In a crystal of molecules, the gap in r²SCAN+rVV10 was typically 35 to 45% narrower than by G₀W₀ in our tests."], "values": {"filled_shells": {"C 2p": {"electrons_per_atom": 2.7, "centre_eV": -4.59, "lower_mark_eV": -9.4, "upper_mark_eV": -0.6}, "H 1s": {"electrons_per_atom": 0.7, "centre_eV": -5.25, "lower_mark_eV": -9.3, "upper_mark_eV": -3.1}, "O 2p": {"electrons_per_atom": 4.4, "centre_eV": -3.0, "lower_mark_eV": -7.8, "upper_mark_eV": -0.6}, "N 2p": {"electrons_per_atom": 3.0, "centre_eV": -4.21, "lower_mark_eV": -8.6, "upper_mark_eV": -0.8}, "S 3p": {"electrons_per_atom": 3.1, "centre_eV": -3.65, "lower_mark_eV": -7.9, "upper_mark_eV": -0.6}}, "shares_within_0.3_eV_of_the_valence_band_top_percent": {"C 2p": 60, "N 2p": 20, "O 2p": 10, "S 3p": 8, "the rest": 2}, "shares_within_0.3_eV_of_the_conduction_band_bottom_percent": {"C 2p": 37, "N 2p": 26, "O 2p": 22, "S 3p": 12, "the rest": 3}, "shares_of_the_highest_filled_state_percent": {"C 2p": 58, "N 2p": 22, "O 2p": 11, "S 3p": 9, "the rest": 1}, "shares_of_the_lowest_empty_state_percent": {"C 2p": 35, "N 2p": 27, "O 2p": 24, "S 3p": 11, "the rest": 3}}, "structure": {"cell": {"a": 4.596, "b": 9.771, "c": 14.515, "beta": 97.39}, "sites": [["C", "4e", 0.0194, 0.1591, 0.4135], ["C", "4e", 0.1058, 0.6072, 0.176], ["C", "4e", 0.1103, 0.7216, 0.5533], ["C", "4e", 0.3449, 0.6606, 0.6059], ["C", "4e", 0.3452, 0.672, 0.2293], ["C", "4e", 0.4614, 0.7132, 0.6934], ["H", "4e", 0.3517, 0.1618, 0.7682], ["H", "4e", 0.4408, 0.5704, 0.5787], ["H", "4e", 0.4348, 0.6309, 0.2962], ["O", "4e", 0.1548, 0.5746, 0.4318], ["O", "4e", 0.2297, 0.2043, 0.0768], ["N", "4e", 0.0047, 0.6628, 0.4636], ["N", "4e", 0.024, 0.5086, 0.8004], ["N", "4e", 0.2395, 0.0815, 0.4545], ["S", "4e", 0.2766, 0.5437, 0.884]], "relaxed_in": "r²SCAN+rVV10", "starting_structure": "a measured one from the Crystallography Open Database"}, "ground_state": {"method": "r²SCAN+rVV10", "program": "our DFT code", "energy_above_hull_meV_per_atom": 465, "magnetic_order": "none"}, "run_times": {"this_property": ["Our DFT code, r²SCAN+rVV10 single point with density of states (60 atoms, 54 k-points, 288-point k-mesh for the density of states): 88 s on 16 vCPUs (AMD EPYC)."]}}